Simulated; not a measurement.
{"formula": "Zr4Fe4Ge7", "space_group": "I4/mmm", "property": "Bader charges", "method": {"name": "r²SCAN, with Bader's analysis of the density", "program": "our DFT code", "known_error": "In our tests on over 100 crystals, our DFT code's and VASP's mean charges of an element differed by 0.01 e in the median, and by about 0.3 e at most, in perchlorates, where our DFT code's match a calculation with all the electrons."}, "notes": ["Sites are numbered by element in the order of the structure's list, and are given only where an element's atoms differ by 0.05 e or more.", "A Bader charge is not an oxidation state: in a salt it's usually smaller, and in an alloy it also counts how the atoms share the space.", "Our own script averages the atoms' charges, and gives any maximum of the density on a bond between two like atoms of a non-metal or metalloid to those atoms.", "Electrons between the atoms, as in an electride, count as an atom's unless the density has a maximum there.", "The remaining notes are on the crystal's structure and ground state.", "r²SCAN can give a metal moments that are too large, or that the real one lacks, and can choose the wrong order."], "values": {"mean_charges_e": {"Zr": 1.38, "Fe": 0.06, "Ge": -0.82}, "charges_of_unlike_sites_e": {"Ge1": -1.38, "Ge2": -1.06, "Ge3": -0.23, "Ge4": -0.9}, "mean_basin_volumes_Å3": {"Zr": 14.7, "Fe": 12.1, "Ge": 18.4}}, "structure": {"cell": {"a": 13.491, "c": 5.179}, "sites": [["Zr", "8h", 0.3633, 0.3633, 0], ["Zr", "8i", 0.1943, 0, 0], ["Fe", "16k", 0.1483, 0.6483, 0.25], ["Ge", "4e", 0, 0, 0.2496], ["Ge", "8h", 0.2055, 0.2055, 0], ["Ge", "8i", 0.407, 0, 0], ["Ge", "8j", 0.2128, 0.5, 0]], "relaxed_in": "r²SCAN", "starting_structure": "a calculated one from the Open Quantum Materials Database"}, "ground_state": {"method": "r²SCAN", "program": "our DFT code", "energy_above_hull_meV_per_atom": 0, "magnetic_order": "antiferromagnetic"}, "run_times": {"this_property": ["Our DFT code, r²SCAN single point with Bader charges (60 atoms, 90 k-points, spin-polarised): 2.6 min on 16 vCPUs (AMD EPYC)."]}}